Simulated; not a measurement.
{"formula": "Li3N", "space_group": "P6/mmm", "property": "relaxed structure and ground state", "method": {"name": "r²SCAN+D4", "program": "dft", "in_general": "The crystal is relaxed with density functional theory in a plane-wave PAW code, using r²SCAN+D4, with spin. That is r²SCAN, a meta-GGA functional, with the D4 correction for dispersion forces. DFT starts from a learned potential's guess (PET-MAD or PET-OMat) where that lies near the starting structure, and from the starting structure too where the guess goes far. A few collinear magnetic orders are tried wherever a moment survives, and the relaxation keeps the starting symmetry unless such an order lowers it. All this is at 0 K, for perfectly ordered crystals, without zero-point energy, spin–orbit coupling or a Hubbard U. D4 adds an attraction between pairs of atoms, whose strength goes by their elements, their numbers of neighbours and their estimated charges, and a term for triples. For many elements the pairs' strength can change abruptly with the number of neighbours, which put steps of up to 40 meV per atom in the energies of their measured crystals as we scaled the cells. Such steps turned up with Be, Na, Mg, K, Ca, Cr, Mn, Fe, Co, Ni, Rb, Sr, Tc, Ru, Pd, In, Sn, Cs, Ba, Eu, Re, Os, Tl and Pb, though seldom with some of them. Smaller ones, of up to about 7 meV per atom, also turned up with some of the other elements, most often Mo and W."}, "structure": {"cell": {"a": 3.601, "c": 3.845}, "sites": [["Li", "1a", 0, 0, 0], ["Li", "2d", "1/3", "2/3", 0.5], ["N", "1b", 0, 0, 0.5]], "relaxed_in": "r²SCAN+D4", "starting_structure": "a measured one from the Crystallography Open Database", "before_relaxation": {"space_group": "P6/mmm", "cell": {"a": 3.677, "c": 3.88}, "sites": [["Li", "1a", 0, 0, 0], ["Li", "2d", "1/3", "2/3", 0.5], ["N", "1b", 0, 0, 0.5]]}}, "values": {"volume_Å3_per_atom": 10.79, "density_g_per_cm3": 1.34, "formation_energy_eV_per_atom": -0.467, "band_gap_eV": 1.51, "least_direct_gap_eV": 1.72, "magnetic_order": "none"}, "measured": ["Measured at an unlisted temperature: a = 3.677 Å and c = 3.880 Å (Cabana et al., Inorganic Chemistry, 2004; COD 4311893). The relaxed volume is 5.0% smaller."], "notes_on_the_results": {"notes": ["Relaxed Li₃N: space group P6/mmm, 4 atoms in the primitive cell, 10.79 Å³ per atom, 1.34 g/cm³", "Neighbours: Li1 has 2 N at 1.92 Å (180° apart). Li2 has 3 Li at 2.08 Å and 3 N at 2.08 Å. N has 8 Li (2 at 1.92 and 6 at 2.08 Å) [NLi₈ hexagonal bipyramid].", "Formation energy: −0.467 eV per atom, from bcc Li (space group Im-3m) and N₂ molecules.", "Magnetism: no moments survive from a start with parallel spins.", "Band gap (r²SCAN+D4): 1.51 eV, indirect, from A to Γ. The least direct gap is 1.72 eV, at Γ."]}, "run_times": {"this_calculation": ["r²SCAN+D4 single point, 2 runs (4 atoms): 2 s (10×10×10 k-mesh) and 3 s (294 k-points, spin-polarised) on 4 vCPUs (AMD EPYC).", "r²SCAN+D4 relaxation (4 atoms, 294 k-points, 4 steps): 3 s on 4 vCPUs (AMD EPYC).", "r²SCAN+D4 single point with band energies, 2 runs (4 atoms, 294 k-points): 2 s (bands at 128 k-points) and 2 s (bands at 12 k-points) on 4 vCPUs (AMD EPYC).", "Together these used 48 vCPU-seconds."]}}